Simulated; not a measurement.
{"formula": "Cu(IO3)(OH)", "space_group": "Pnma", "property": "effective masses", "method": {"name": "r²SCAN+rVV10 without spin–orbit coupling or phonons, as the bare bands' conductivity masses, averaged over each edge's carriers at 300 K", "program": "The DFT code and BoltzTraP2 26.3.1", "known_error": "We have no test on magnets or on bands as narrow as its electrons' and holes', whose masses depend strongly on the functional, and whose real carriers often hop as small polarons."}, "notes": ["A carrier's mass is the harmonic mean over directions.", "The distance to the next band is the least at one k-point, among the states within 0.1 eV of the edge.", "Spin–orbit coupling on its heavy atoms can change the masses markedly.", "The moments are held in their order, which a real crystal may have lost at 300 K. Another order, even of nearly the same energy, can halve or double a heavy mass.", "Coordinates of k are in the reciprocal axes of the conventional cell.", "The remaining notes are on the crystal's structure and ground state.", "Without a U, the gap in r²SCAN+rVV10 of a compound with moments on an open d shell can be several times too narrow.", "r²SCAN+rVV10 can choose the wrong magnetic order, or give one to a crystal that really has none."], "caution": "Some of these results are doubtful; see the notes after them.", "values": {"electron_mass_mₑ": 7.0, "electron_masses_by_direction_mₑ": {"along b": 4.2, "along a": 7.0, "along c": 21}, "electron_density_of_states_mass_mₑ": 8.9, "effective_density_of_conduction_states_at_300_K_per_cm3": 6.7e+20, "conduction_bottom_at": "near k = (0, 0.38, 0.13)", "distance_to_the_next_conduction_band_of_its_spin_eV": 0.0, "hole_mass_mₑ": 9.3, "hole_masses_by_direction_mₑ": {"along b": 5.6, "along a": 8.6, "along c": 35}, "hole_density_of_states_mass_mₑ": 14, "effective_density_of_valence_states_at_300_K_per_cm3": 1.3e+21, "valence_top_at": "Γ", "distance_to_the_next_valence_band_of_its_spin_eV": 0.0}, "structure": {"cell": {"a": 10.945, "b": 6.753, "c": 4.479}, "sites": [["Cu", "4a", 0, 0, 0], ["H", "4c", -0.0051, 0.25, 0.4107], ["I", "4c", 0.2397, 0.25, 0.0245], ["O", "4c", 0.0254, 0.25, 0.2042], ["O", "4c", 0.3797, 0.25, 0.8098], ["O", "8d", 0.1592, 0.051, 0.8149]], "relaxed_in": "r²SCAN+rVV10", "starting_structure": "a measured one from the Crystallography Open Database"}, "ground_state": {"method": "r²SCAN+rVV10", "program": "dft", "energy_above_hull_meV_per_atom": 0, "magnetic_order": "antiferromagnetic"}, "notes_on_the_results": {"notes": ["The conduction band comes within 0.02 eV of its bottom at a point near k = (0.06, 0.37, 0.12) too.", "HSE06 puts the conduction bottom at Γ, so the electrons' masses may differ from these.", "The gap of these bands, 1.78 eV, is well under HSE06's, 4.10, but HSE06 can overstate the gaps of such compounds, so either may be the nearer.", "The remaining notes are on the crystal's structure and ground state.", "Its cell's c ends 6% shorter than in the measured structure from which it began. The calculation leaves out thermal and zero-point expansion."]}, "run_times": {"this_property": ["r²SCAN+rVV10 single point with band energies, 6 runs (28 atoms, 126 k-points, spin-polarised): from 33 s (bands at 1 k-point) to 93 s (bands at 320 k-points) on 16 vCPUs (AMD EPYC), summing to 6.5 min.", "BoltzTraP2, band interpolation and Boltzmann transport (28 atoms, 16 bands, 562 irreducible k-points): 11 s on 4 vCPUs (AMD EPYC).", "Together these used 1.7 vCPU-hours."]}}